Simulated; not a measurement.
{"formula": "Mn2SnS4", "space_group": "Cmmm", "property": "infrared spectrum", "method": {"name": "r²SCAN, from the harmonic vibrations at Γ and the Born charges, with those charges from Berry phases, and with the electronic permittivity in PBEsol+U (U = 3.9 eV on Mn)", "program": "dft", "known_error": "In our tests of r²SCAN on 200 measured infrared and Raman lines of 41 crystals, half of the frequencies were within 1.6% and nine in ten within 7%, soft ones worst, but no intensity was compared with a measurement; none of those tests was on a magnet."}, "notes": ["By symmetry, the optical modes are 2Ag + 2B1g + B2g + B3g, seen in Raman spectra alone; 3B1u + 4B2u + 4B3u, seen in infrared spectra alone; and Au, seen in neither.", "Only a few kinds of bond are examined in naming a mode's motion, so it may also stretch others.", "The lines are at their harmonic, transverse frequencies. Stability away from Γ wasn't calculated. Intensities are areas, averaged over directions and for a mole of the formula as it's written. A relative one has the largest as 100, and is null where symmetry forbids the line. Brackets give the direction of the field that is absorbed. Only the main shares of the kinetic energy are given.", "The values leave out spin–orbit coupling.", "The remaining notes are on the crystal's structure and ground state.", "r²SCAN can choose the wrong magnetic order, or give one to a crystal that really has none."], "caution": "Some of these results are doubtful; see the notes after them.", "values": {"infrared_active_lines": 11, "strongest_line_cm-1": 178, "its_intensity_km_per_mol": 1139, "total_intensity_km_per_mol": 3036, "highest_polar_longitudinal_frequency_cm-1": 329, "lines": [{"frequency_cm-1": 75, "symmetry": "B3u (∥ a)", "relative_intensity": 0, "raman_active": false, "kinetic_energy": "Mn 60%, Sn 29%"}, {"frequency_cm-1": 92, "symmetry": "B1u (∥ c)", "relative_intensity": 1, "raman_active": false, "kinetic_energy": "Mn 50%, Sn 38%"}, {"frequency_cm-1": 105, "symmetry": "B2u (∥ b)", "relative_intensity": 0, "raman_active": false, "kinetic_energy": "Mn 64%, Sn 32%"}, {"frequency_cm-1": 117, "symmetry": "Au", "relative_intensity": null, "raman_active": false, "kinetic_energy": "Mn 100%"}, {"frequency_cm-1": 155, "symmetry": "B3u (∥ a)", "relative_intensity": 19, "raman_active": false, "kinetic_energy": "Mn 85%"}, {"frequency_cm-1": 160, "symmetry": "B3g", "relative_intensity": null, "raman_active": true, "kinetic_energy": "S 100%", "motion": "stretches Mn–S"}, {"frequency_cm-1": 162, "symmetry": "B1g", "relative_intensity": null, "raman_active": true, "kinetic_energy": "S 100%", "motion": "stretches Mn–S"}, {"frequency_cm-1": 169, "symmetry": "B2u (∥ b)", "relative_intensity": 48, "raman_active": false, "kinetic_energy": "Mn 76%, S 24%", "motion": "stretches Mn–S"}, {"frequency_cm-1": 178, "symmetry": "B1u (∥ c)", "relative_intensity": 100, "raman_active": false, "kinetic_energy": "S 69%, Mn 18%", "motion": "stretches Mn–S"}, {"frequency_cm-1": 191, "symmetry": "B2g", "relative_intensity": null, "raman_active": true, "kinetic_energy": "S 100%", "motion": "stretches Sn–S"}, {"frequency_cm-1": 221, "symmetry": "B3u (∥ a)", "relative_intensity": 38, "raman_active": false, "kinetic_energy": "S 80%, Mn 18%", "motion": "stretches Mn–S"}, {"frequency_cm-1": 236, "symmetry": "B1u (∥ c)", "relative_intensity": 9, "raman_active": false, "kinetic_energy": "S 83%, Sn 16%", "motion": "stretches Sn–S"}, {"frequency_cm-1": 239, "symmetry": "Ag", "relative_intensity": null, "raman_active": true, "kinetic_energy": "S 100%", "motion": "stretches Sn–S"}, {"frequency_cm-1": 250, "symmetry": "B2u (∥ b)", "relative_intensity": 36, "raman_active": false, "kinetic_energy": "S 51%, Mn 27%, Sn 23%", "motion": "stretches Mn–S"}, {"frequency_cm-1": 299, "symmetry": "B2u (∥ b)", "relative_intensity": 2, "raman_active": false, "kinetic_energy": "S 85%", "motion": "stretches Sn–S"}, {"frequency_cm-1": 301, "symmetry": "B1g", "relative_intensity": null, "raman_active": true, "kinetic_energy": "S 100%", "motion": "stretches Mn–S"}, {"frequency_cm-1": 307, "symmetry": "B3u (∥ a)", "relative_intensity": 12, "raman_active": false, "kinetic_energy": "S 60%, Sn 34%", "motion": "stretches Sn–S"}, {"frequency_cm-1": 307, "symmetry": "Ag", "relative_intensity": null, "raman_active": true, "kinetic_energy": "S 100%", "motion": "stretches Sn–S"}]}, "structure": {"cell": {"a": 7.361, "b": 10.434, "c": 3.666}, "sites": [["Mn", "4e", 0.25, 0.25, 0], ["Sn", "2c", 0.5, 0, 0.5], ["S", "4g", 0.2564, 0, 0], ["S", "4j", 0, 0.2559, 0.5]], "relaxed_in": "r²SCAN", "starting_structure": "a calculated one from the Materials Project"}, "ground_state": {"method": "r²SCAN", "program": "dft", "energy_above_hull_meV_per_atom": 19, "magnetic_order": "antiferromagnetic"}, "notes_on_the_results": {"notes": ["HSE06 gave no electronic permittivity. The response to a field didn't converge with the k-points of our usual mesh, and no finer one was run. So PBEsol stood in for HSE06, with a U of 3.9 eV on Mn. In our tests PBEsol+U's value was 8 to 34% above HSE06's in seven magnets, and 81% in one with a narrow gap, so it doesn't compare well with another crystal's in HSE06.", "The Born charges, as means over directions and each element's atoms, are 2.61 for Mn, 3.73 for Sn and −2.24 for S. A line's dipole needn't follow from the mean Born charges, since their principal values run from 1.76 to 3.37 for Mn, from 2.57 to 4.86 for Sn and from −2.77 to −1.45 for S.", "The remaining notes are on the crystal's structure and ground state.", "Without a U, the gap in r²SCAN of a compound with moments on an open d shell can be several times too narrow."]}, "run_times": {"this_property": ["r²SCAN finite-difference Γ-point phonons with their ground state (7 atoms, 144 k-points, spin-polarised): 1.9 min on 16 vCPUs (AMD EPYC).", "r²SCAN single point with Berry-phase polarisation, 11 runs (7 atoms, 360 k-points, spin-polarised): 28 to 67 s each on 16 vCPUs (AMD EPYC), summing to 8.6 min.", "HSE06 single point (7 atoms, 54 k-points, spin-polarised): 21 s on 16 vCPUs (AMD EPYC).", "HSE06 DFPT permittivity and Born charges with their ground state (7 atoms, 54 k-points, spin-polarised): 8.7 min on 32 vCPUs (AMD EPYC).", "PBEsol+U single point, 2 runs (7 atoms, spin-polarised): 6 s (72 k-points) and 9 s (250 k-points) on 4 vCPUs (AMD EPYC).", "PBEsol+U single point with band energies (7 atoms, 250 k-points, bands at 251 k-points, spin-polarised): 13 s on 16 vCPUs (AMD EPYC).", "PBEsol+U single point with band energies (7 atoms, 250 k-points, bands at 31 k-points, spin-polarised): 11 s on 4 vCPUs (AMD EPYC).", "PBEsol+U DFPT permittivity and Born charges with their ground state (7 atoms, 144 k-points, 576-point k-mesh for the field's response in a reduced basis, 960-point k-mesh for the sum of the electric susceptibility, spin-polarised): 2.2 min on 16 vCPUs (AMD EPYC).", "Together these used 8.2 vCPU-hours."]}}